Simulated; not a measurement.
{"formula": "TiCoBi", "space_group": "F-43m", "property": "relaxed structure and formation energy", "method": {"name": "r²SCAN", "program": "dft", "known_error": "On compounds other than oxides and halides in our tests, it missed measured formation enthalpies by 0.06 eV per atom and volumes by 1.6% on average. Its competing phases and elements may have used one too. Put on one zero, their energies agreed within 0.13 meV per atom in nine of ten, but about one magnetic run in fifty ended in another state."}, "notes": ["A learned potential took the relaxation's first steps, and DFT finished it. No distortion of lower symmetry was looked for, except any that an order of spins or orbitals brings, so the crystal may be unstable against one.", "The values with spin–orbit coupling rest on a further run, with no atom moved. All the others leave it out. In our tests on four compounds of Pb, formation energies lay 0.12 eV per atom below measured enthalpies on average without the coupling, and 0.03 below with it.", "The hull is built from a list of measured and predicted phases of these elements, in the same method. Most of those were relaxed by a learned potential and then loosely by DFT, which in a few left the potential's cell as it was.", "In our tests the cohesive energies of 22 transition metals missed by 0.4 eV per atom on average, and a compound carries its elements' errors in proportion.", "Without spin–orbit coupling, which lowers free atoms of Tl, Pb, Bi and Po, the cohesive energy is too high.", "The formation energy is relative to ω-Ti (lower in r²SCAN than its usual form), ferromagnetic fcc Co (lower in r²SCAN than its usual form) and rhombohedral Bi.", "Our list of phases has no other structure of this formula, so none was compared.", "r²SCAN puts the magnetic metals Cr, Fe and Co too low in energy beside many of their compounds, so one that has been made can seem unstable, most of all where that element is among its competing phases. In our tests, the formation energies of CoSb, Co₂P, Zr₂Co, HfCo₂, FeGe, FeSi and Cr₃Si lay about 0.1 to 0.2 eV per atom above measured ones, but those of Pt's alloys with Cr or Fe (CrPt₃, FePt, FePt₃ and Fe₃Pt) lay about as far below."], "caution": "Some of these results are doubtful; see the notes after them.", "structure": {"cell": {"a": 5.987}, "sites": [["Ti", "4a", 0, 0, 0], ["Co", "4c", 0.25, 0.25, 0.25], ["Bi", "4b", 0.5, 0.5, 0.5]], "relaxed_in": "r²SCAN", "before_relaxation": {"source": "a calculated one, made by putting other elements into a structure from the Materials Project or the Crystallography Open Database and relaxing it with the learned potential PET-OMat", "space_group": "F-43m", "cell": {"a": 6.033}, "sites": [["Ti", "4a", 0, 0, 0], ["Co", "4c", 0.25, 0.25, 0.25], ["Bi", "4b", 0.5, 0.5, 0.5]]}}, "values": {"formation_energy_eV_per_atom": -0.271, "energy_above_hull_meV_per_atom": 1, "cohesive_energy_eV_per_atom": 4.17, "band_gap_eV": 1.01, "gap_is_direct": false, "least_direct_gap_eV": 1.76, "density_g_per_cm3": 9.77, "volume_Å3_per_atom": 17.88, "magnetic_order": "none", "formation_energy_with_spin_orbit_eV_per_atom": -0.224, "band_gap_with_spin_orbit_eV": 0.98, "least_direct_gap_with_spin_orbit_eV": 1.69, "dimensions_of_bonding": 3, "is_polar": false, "nearest_neighbours_Å": {"Co–Bi": 2.59, "Ti–Co": 2.59}, "neighbours": {"Ti": "4 Co at 2.59 Å and 6 Bi at 2.99 Å", "Co": "4 Ti at 2.59 Å and 4 Bi at 2.59 Å", "Bi": "4 Co at 2.59 Å and 6 Ti at 2.99 Å"}, "lowest_mixture_of_other_formulas": [{"formula": "TiCo", "space_group": "Pm-3m", "share_of_atoms": 0.667, "formation_energy_eV_per_atom": -0.408, "structure_is_from": "the Materials Project"}, {"formula": "Bi", "share_of_atoms": 0.333}], "energy_above_that_mixture_meV_per_atom": 1}, "notes_on_the_results": {"notes": ["The relaxed crystal is itself among the listed phases, one built by analogy with a form of TiCoSb.", "No moments survive from a start with parallel spins.", "The band gap is indirect, from Γ to X. The least direct gap lies at a point near k = (0.25, 0.17, 0). Here k is in the reciprocal axes of the conventional cell.", "Spin–orbit coupling narrows the gap in r²SCAN little, if at all. In our tests on such compounds of Pb, Bi or Po, that gap was typically 20 to 30% narrower than HSE06's, which may itself be too wide."]}, "run_times": {"relaxation_and_ground_state": ["r²SCAN single point, 3 runs (3 atoms): from 6 s (9×9×9 k-mesh) to 7 s (6×6×6 k-mesh, spin-polarised) on 4 vCPUs (AMD EPYC), summing to 19 s.", "r²SCAN relaxation (3 atoms, 6×6×6 k-mesh, 4 steps): 7 s on 4 vCPUs (AMD EPYC).", "r²SCAN single point with band energies, 3 runs (3 atoms, 6×6×6 k-mesh): from 5 s (bands at 46 k-points) to 7 s (bands at 19 k-points) on 4 vCPUs (AMD EPYC), summing to 19 s.", "r²SCAN+SOC single point with band energies (3 atoms, 5×5×5 k-mesh, bands at 9 k-points): 7 s on 4 vCPUs (AMD EPYC).", "Together these used 3.5 vCPU-minutes."]}}